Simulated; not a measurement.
{"formula": "HfPdGa", "space_group": "P-62c", "property": "Bader charges", "method": {"name": "r²SCAN, with Bader's analysis of the density", "program": "our DFT code", "known_error": "In our tests on over 100 crystals, our DFT code's and VASP's mean charges of an element differed by 0.01 e in the median, and by about 0.3 e at most, in perchlorates, where our DFT code's match a calculation with all the electrons."}, "notes": ["Sites are numbered by element in the order of the structure's list, and are given only where an element's atoms differ by 0.05 e or more.", "A Bader charge is not an oxidation state: in a salt it's usually smaller, and in an alloy it also counts how the atoms share the space.", "Our own script averages the atoms' charges, and gives any maximum of the density on a bond between two like atoms of a non-metal or metalloid to those atoms.", "Electrons between the atoms, as in an electride, count as an atom's unless the density has a maximum there.", "The values leave out spin–orbit coupling."], "structure": {"cell": {"a": 7.152, "c": 6.922}, "sites": [["Hf", "6h", 0.0216, 0.409, 0.25], ["Pd", "2b", 0, 0, 0.25], ["Pd", "4f", "1/3", "2/3", 0.5318], ["Ga", "6g", 0.7314, 0, 0]], "relaxed_in": "r²SCAN", "starting_structure": "a measured one from the Crystallography Open Database"}, "values": {"mean_charges_e": {"Hf": 1.7, "Pd": -1.5, "Ga": -0.2}, "charges_of_unlike_sites_e": {"Pd1": -1.22, "Pd2": -1.64}, "mean_basin_volumes_Å3": {"Hf": 14.0, "Pd": 20.8, "Ga": 16.3}}, "ground_state": {"method": "r²SCAN", "program": "our DFT code", "energy_above_hull_meV_per_atom": 5, "magnetic_order": "none"}, "notes_on_the_results": {"notes": ["The remaining notes are on the crystal's structure and ground state.", "The crystal lies 5 meV per atom above another structure of this formula, one built by analogy with a form of HfPdGe, in space group P2_1/m."]}, "run_times": {"this_property": ["Our DFT code, r²SCAN single point with Bader charges (18 atoms, 7×7×7 k-mesh): 95 s on 4 vCPUs (AMD EPYC)."]}}